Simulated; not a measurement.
{"formula": "Rb3CmF8", "space_group": "I4/mmm", "property": "orbital make-up of the electronic states", "method": {"name": "r²SCAN, with Löwdin's projections of the states", "program": "our DFT code", "known_error": "In our tests on 61 crystals, our DFT code and VASP agreed within 0.05 eV on a centre and 1 point on a share nine times in ten, but another choice of orbitals often changes a share by 10 to 60% of itself, and typically moves a centre by 0.1 eV, or by 0.3 for an early metal's d and 0.7 for a metal's p."}, "notes": ["Our DFT code projects the states on free atoms' orbitals, made orthogonal by Löwdin's method, and our own script averages over energy, so counts and shares are approximate.", "A shell's centre is the mean energy of the middle 80% of its filled states, over all its element's atoms, and its marks are the means around their 10% and 90% points. Its count includes its share of the bonds, so a formally empty shell has one too.", "What a shell has below the lowest energy that is counted, as in the 2s bands of N, O and F, is left out, so its count can be short.", "Energies are from the valence-band top, and states are counted down to −12 eV, or −17 for Rb 4p. A shell may have gaps between its marks, so its centre is a mean and needn't be a level. Weight in a distant band can pull a mark far out, and the centre too.", "In reality the 5f states of Cm are much changed by spin–orbit coupling and by correlation, which are left out, so their figures are only a rough guide.", "The shares of the highest filled and the lowest empty state are means over any states that are degenerate with them. Those within 0.3 eV can differ, since a flatter band nearby can outweigh that state.", "The rest of the states lies in shells that aren't named, such as most elements' outer s, or in no orbital, as between the atoms. Most metals' empty p shells aren't projected on, so their neighbours' counts and shares take in part of that weight.", "The d shell of Cm is wide enough to take in part of the neighbours' states, so its weight in the filled states can be too high.", "These states are calculated without spin–orbit coupling, which would split Rb 4p.", "The remaining notes are on the crystal's structure and ground state.", "Nearly all the compounds of Cm from which the hull is built are copies of like elements' compounds, so a missing competing phase is likelier than usual.", "A partly filled 5f shell has several states in r²SCAN, and a calculation can end in one that is up to 0.1 eV per atom above the lowest, with another gap and another ranking of the magnetic orders.", "The ground state's moments on curium are the spins alone, without the orbital moments that spin–orbit coupling brings. The real moments on curium, and their order, may be quite different, or they may vanish.", "r²SCAN puts the filled 5f levels of curium too high and the empty ones too low, so the real gap may be much wider than r²SCAN's, as it was by 1.5 to 2 eV in our tests of three dioxides.", "r²SCAN can choose the wrong magnetic order, or give one to a crystal that really has none."], "caution": "The crystal's structure or ground state is in some doubt; see the notes after the results.", "values": {"filled_shells": {"Rb 4p": {"electrons_per_atom": 6.0, "centre_eV": -6.95, "lower_mark_eV": -7.1, "upper_mark_eV": -6.5}, "Cm 6d": {"electrons_per_atom": 1.2, "centre_eV": -2.7, "lower_mark_eV": -3.3, "upper_mark_eV": -2.4}, "Cm 5f": {"electrons_per_atom": 6.5, "centre_eV": -2.04, "lower_mark_eV": -2.9, "upper_mark_eV": -0.5}, "F 2p": {"electrons_per_atom": 5.5, "centre_eV": -1.58, "lower_mark_eV": -2.9, "upper_mark_eV": -0.4}}, "shares_within_0.3_eV_of_the_valence_band_top_percent": {"F 2p": 68, "Cm 5f": 29, "the rest": 3}, "shares_within_0.3_eV_of_the_conduction_band_bottom_percent": {"F 2p": 50, "Cm 5f": 47, "the rest": 3}, "shares_of_the_highest_filled_state_percent": {"F 2p": 69, "Cm 5f": 29, "the rest": 3}, "shares_of_the_lowest_empty_state_percent": {"Cm 5f": 50, "F 2p": 46, "the rest": 3}, "other_spins_edge_below_the_valence_band_top_eV": 0.36, "other_spins_edge_above_the_conduction_band_bottom_eV": 2.51, "top_and_bottom_have_opposite_spins": false}, "structure": {"cell": {"a": 6.138, "c": 12.188}, "sites": [["Rb", "2a", 0, 0, 0], ["Rb", "4d", 0, 0.5, 0.25], ["Cm", "2b", 0, 0, 0.5], ["F", "16m", 0.206, 0.206, 0.3948]], "relaxed_in": "r²SCAN", "starting_structure": "a guess, made by putting other elements into another crystal's structure, with its cell estimated from like compounds, by learned potentials and a fit to DFT's volumes"}, "ground_state": {"method": "r²SCAN", "program": "our DFT code", "energy_above_hull_meV_per_atom": 2, "magnetic_order": "ferromagnetic", "kind_of_order_is_decided_in_this_method": false}, "notes_on_the_results": {"notes": ["The highest energy at which Rb 4p holds most of the states is −6.74 eV, and the next band begins 3.40 eV above that.", "The remaining notes are on the crystal's structure and ground state.", "The magnetic order is undecided, since the lowest states are too close to rank with confidence.", "A distortion to a lower symmetry strains the crystal by up to 0.5% and shifts atoms by up to 0.03 Å, which is averaged out in the structure that is given."]}, "run_times": {"this_property": ["Our DFT code, r²SCAN single point with density of states (12 atoms, 6×6×6 k-mesh, 10×10×10 k-mesh for the density of states, spin-polarised): 59 s on 16 vCPUs (Intel Xeon)."]}}